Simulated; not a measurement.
{"formula": "ZrNi4Al8", "space_group": "I4/mmm", "property": "optical response and colour of a metal", "method": {"name": "r²SCAN", "program": "dft", "known_error": "In our tests on 21 metals, its reflectance near 633 nm missed the measured one by 4 percentage points in the median, but by 19 to 28 in copper, TiN and AuAl₂, and in an earlier test by 38 in VN."}, "notes": ["The spectrum is that of independent particles, without local fields or spin–orbit coupling. The free electrons' damping isn't calculated, but taken as 0.1 eV. The transitions between bands are smeared by 0.1 eV, and their lifetimes, which would smooth peaks and dips, are left out.", "A reflectance is a flat surface's at normal incidence, and the colour is that of its mirror reflection in daylight. They and ε are means over polarisations. The film is free-standing and has that mean ε, and the sunlight is AM1.5G. The sphere is far smaller than the wavelength, and a value for a range is a mean over photon energy. The dip is the lowest clear local minimum from 390 to 750 nm, and its place is only rough.", "The lowest plasmon is taken as the first energy at which ε₁ rises through zero with an ε₂ under 2, or under 5 if that zero is sharp. The strongest peak of energy loss can lie far higher. Over 8 eV ε₁ often grazes zero, so the plasmon can be many eV wide, and another zero could have counted. Its energy hasn't been tested against measurement."], "structure": {"cell": {"a": 8.431, "c": 5.025}, "sites": [["Zr", "2a", 0, 0, 0], ["Ni", "8f", 0.25, 0.25, 0.25], ["Al", "8i", 0.3399, 0, 0], ["Al", "8j", 0.2809, 0.5, 0]], "relaxed_in": "r²SCAN", "starting_structure": "a calculated one from the Alexandria database"}, "values": {"unscreened_plasma_energy_of_free_electrons_eV": 4.05, "least_unscreened_plasma_energy_over_polarisations_eV": 3.97, "polarisation_of_plasmon_and_onset": "none, as they are those of the mean ε", "lowest_plasmon_eV": 18.07, "interband_onset_eV": null, "reflectance_percent": {"450 nm": 48, "550 nm": 49, "633 nm": 54, "650 nm": 55}, "permittivity_at_633_nm": {"ε1": -1.8, "ε2": 18}, "dip_in_reflectance": {"wavelength_nm": 390, "reflectance_percent": 45}, "interband_ε2": {"0.5 eV": 77, "0.75 eV": 48, "1 eV": 36, "1.25 eV": 27, "1.5 eV": 23, "2 eV": 17, "3 eV": 14, "5 eV": 14}, "plasmonic_quality_−ε1/ε2_at_633_nm": 0.1, "colour_CIELAB": {"L*": 76, "a*": 2, "b*": 3, "C*": 4}, "sunlight_absorbed_by_an_opaque_piece_percent": 41, "daylight_through_a_10_nm_film_percent": 27, "width_of_hyperbolic_range_eV": 0.0, "absorption_of_a_small_sphere_in_water_um2_per_um3": {"400 to 700 nm": 15, "700 to 1350 nm": 5.5}, "mean_interband_ε2_from_800_to_2500_nm": 39}, "ground_state": {"method": "r²SCAN", "program": "dft", "energy_above_hull_meV_per_atom": 24, "magnetic_order": "none"}, "notes_on_the_results": {"notes": ["The free electrons' plasma energy is 4.05 eV (4.0 across c and 4.2 along c). The mean ε₁ first rises through zero at 2.17 eV, but with an ε₂ of 16 that is too damped to count as a plasmon. The lowest zero that is sharp, or has little loss, is the plasmon at 18.07 eV.", "The mean ε₂ of the transitions between bands is already over 1 at 0.3 eV, the lowest energy that is looked at, so no onset is given. A clear window, in which it stays under 1 just above the plasmon, is looked for only where the plasmon lies under 5 eV.", "The absorption of a small sphere of it in water has no strong, clear peak between 0.5 and 5 eV, but rises to 38 μm² per μm³ by 5 eV. The sphere's plasmon needs ε₁ near −3.5 and a small ε₂.", "From 3.96 eV to 4.87 eV, ε₁ is negative for one polarisation and positive for another, and that is the widest of several such stretches. But to count as hyperbolic it has to be larger in size than ε₂ in both, and no such range is 0.05 eV wide. Within that stretch it comes nearest at 4.60 eV, where ε is −2.9 + 14i across c and 1.5 + 13i along c."]}, "run_times": {"this_property": ["r²SCAN single point with independent-particle optics (13 atoms, 320 k-points, 80-point k-mesh for the optics, 137 bands, k·p interpolation between the k-points): 54 s on 4 vCPUs (AMD EPYC)."]}}